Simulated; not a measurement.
{"formula": "Na3CuSnSe4", "space_group": "P2_1/c", "property": "band gap", "method": {"name": "HSE06, without phonons or spin–orbit coupling, but for the values that name the coupling", "program": "dft", "known_error": "In our tests on 80 compounds of Cu or Ag, HSE06 missed the measured gap by 0.35 eV on average, and was usually too narrow."}, "notes": ["The change that spin–orbit coupling makes to the gap is from HSE06 made self-consistent with it."], "values": {"band_gap_eV": 1.77, "gap_type": "direct", "valence_top_at": "Γ", "conduction_bottom_at": "Γ", "least_direct_gap_eV": 1.77, "band_gap_with_spin_orbit_eV": 1.73, "least_direct_gap_with_spin_orbit_eV": 1.73}, "measured": ["Measured on Na3CuSnSe4 (phase not stated): band gap 2.07 eV (single crystal)."], "structure": {"cell": {"a": 6.845, "b": 10.13, "c": 14.478, "beta": 117.68}, "sites": [["Na", "4e", 0.1005, 0.1192, 0.125], ["Na", "4e", 0.2446, 0.606, 0.0158], ["Na", "4e", 0.3172, 0.1363, 0.8767], ["Cu", "4e", 0.1159, 0.6073, 0.2103], ["Sn", "4e", 0.3914, 0.6376, 0.8044], ["Se", "4e", 0.1159, 0.6795, 0.6146], ["Se", "4e", 0.2127, 0.1011, 0.6585], ["Se", "4e", 0.2742, 0.0744, 0.358], ["Se", "4e", 0.3577, 0.6596, 0.3995]], "relaxed_in": "r²SCAN+rVV10", "starting_structure": "a measured one from the Crystallography Open Database"}, "ground_state": {"method": "r²SCAN+rVV10", "program": "dft", "energy_above_hull_meV_per_atom": 21, "band_gap_eV": 1.08, "band_gap_with_spin_orbit_eV": 1.06, "magnetic_order": "none"}, "run_times": {"this_property": ["HSE06 single point with band energies (36 atoms, 12 k-points, bands at 6 k-points): 82 s on 32 vCPUs (Intel Xeon).", "HSE06 single point (36 atoms, 4 k-points): 37 s on 16 vCPUs (Intel Xeon).", "HSE06+SOC single point (36 atoms, 4 k-points): 2.5 min on 32 vCPUs (Intel Xeon).", "Together these used 2.2 vCPU-hours."]}}